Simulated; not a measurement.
{"formula": "Cs2ThAt6", "space_group": "Fm-3m", "property": "refractive index and optical absorption", "method": {"name": "r²SCAN with spin–orbit coupling, by independent particles, with the shift that would give HSE06's gap without the coupling, and without excitons, local fields or phonons", "program": "dft", "known_error": "In our tests it missed 15 measured gaps of compounds of Tl, Pb or Bi by 0.4 eV on average, mostly too low, and eight refractive indices were 4% too high."}, "notes": ["Each transition is smeared by 0.1 eV, which limits how well an onset is placed.", "The onsets rest on HSE06's gap, which is too narrow in such halides, and leave out excitons, which lower a real edge and so take back part of that error. In our tests on five, that gap lay from 1.5 eV under the measured edge of absorption to 0.3 above it.", "The remaining notes are on the crystal's structure and ground state.", "Nearly all the compounds of At from which the hull is built are copies of like elements' compounds, so a missing competing phase is likelier than usual.", "Spin–orbit coupling, left out unless a result names it, is strong in At. In our r²SCAN tests it raised four astatides' formation energies by 0.2 eV per At atom, lowered KAtF₄'s by as much, and narrowed the astatides' gaps by up to 0.9 eV.", "The gap in r²SCAN+rVV10 is typically 20 to 30% too narrow, by our tests.", "With spin–orbit coupling a gap in r²SCAN+rVV10 is usually too narrow, so it needn't be nearer the real one than the gap without."], "caution": "Some of these results are doubtful; see the notes after them.", "values": {"refractive_index_at_long_wavelengths": 2.16, "electronic_permittivity": 4.66, "refractive_index_at_589_nm": 2.33, "abbe_number": null, "onset_of_direct_absorption_at_1_per_μm_eV": 2.78, "onset_above_band_gap_eV": 0.08, "onset_of_direct_absorption_at_10_per_μm_eV": 3.06, "direct_absorption_at_589_nm_per_μm": 0, "efficiency_of_an_ideal_solar_cell_0.5_μm_thick_by_direct_absorption_percent": 7.5}, "structure": {"cell": {"a": 12.225}, "sites": [["Cs", "8c", 0.25, 0.25, 0.25], ["Th", "4a", 0, 0, 0], ["At", "24e", 0.2577, 0, 0]], "relaxed_in": "r²SCAN+rVV10", "starting_structure": "a guess, made by putting other elements into another crystal's structure, with its cell estimated from like compounds, by learned potentials and a fit to DFT's volumes"}, "ground_state": {"method": "r²SCAN+rVV10", "program": "dft", "energy_above_hull_meV_per_atom": 0, "magnetic_order": "none"}, "notes_on_the_results": {"notes": ["Every transition is moved up by 0.31 eV, which without the coupling would make the least direct gap 3.32 eV, as in HSE06. The coupling narrows r²SCAN's least direct gap by 0.61 eV, to 2.40 eV, which the shift makes 2.70 eV. It narrows r²SCAN's band gap by 0.61 eV, and the same change turns the 3.32 eV in HSE06 into 2.70 eV.", "Up to 10 eV, the mean ε₂, smoothed by 0.1 eV, has peaks of 5.1 at 3.9 eV, 5.0 at 6.2 eV and 3.3 at 9.4 eV.", "The index rises by 0.1964 from 656 to 486 nm, for an Abbe number of 6.8, which doesn't count, since the crystal absorbs at or near those wavelengths.", "Sunlight (AM1.5G) offers 4.0 mA/cm² above the band gap of 2.70 eV, of which a film 500 nm thick on a mirror, with no reflection at its front, absorbs 3.4. With only the radiative loss of a perfect absorber with that gap, a film's efficiency would be 7.5%.", "Without the coupling, by the same functional and shift, absorption would reach 1 per μm at 3.47 eV, which is 0.15 eV above its band gap of 3.32 eV; the index at 589 nm would be 2.24; the Abbe number would be 11.3; a film's efficiency would be 1.5%."]}, "run_times": {"this_property": ["r²SCAN single point, 2 runs (9 atoms): 12 s (3×3×3 k-mesh) and 26 s (5×5×5 k-mesh) on 4 vCPUs (Intel Xeon).", "r²SCAN single point with band energies, 2 runs (9 atoms, 3×3×3 k-mesh): 17 s (bands at 2 k-points) and 36 s (bands at 22 k-points) on 4 vCPUs (Intel Xeon).", "HSE06 single point with band energies (9 atoms, 3×3×3 k-mesh, bands at 3 k-points): 61 s on 16 vCPUs (Intel Xeon).", "r²SCAN+SOC single point with band energies (9 atoms, 3×3×3 k-mesh, with a search for the band edges over many further k-points): 68 s on 16 vCPUs (AMD EPYC).", "r²SCAN+SOC single point with independent-particle optics (9 atoms, 4×4×4 k-mesh, 20×20×20 k-mesh for the optics, 172 empty bands): 94 min on 32 vCPUs (Intel Xeon).", "r²SCAN single point with independent-particle optics (9 atoms, 4×4×4 k-mesh, 20×20×20 k-mesh for the optics, 86 empty bands): 6.2 min on 16 vCPUs (Intel Xeon).", "r²SCAN single point with independent-particle optics (9 atoms, 4×4×4 k-mesh, 86 empty bands, k·p interpolation between the k-points): 7.6 min on 4 vCPUs (Intel Xeon).", "Together these used 53 vCPU-hours."]}}